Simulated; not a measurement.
{"formula": "Cr3AlC2", "space_group": "P6_3/mmc", "property": "Bader charges", "method": {"name": "r²SCAN, with Bader's analysis of the density", "program": "our DFT code", "known_error": "In our tests on over 100 crystals, our DFT code's and VASP's mean charges of an element differed by 0.01 e in the median, and by about 0.3 e at most, in perchlorates, where our DFT code's match a calculation with all the electrons."}, "notes": ["Sites are numbered by element in the order of the structure's list, and are given only where an element's atoms differ by 0.05 e or more.", "A Bader charge is not an oxidation state: in a salt it's usually smaller, and in an alloy it also counts how the atoms share the space.", "Our own script averages the atoms' charges, and gives any maximum of the density on a bond between two like atoms of a non-metal or metalloid to those atoms.", "Electrons between the atoms, as in an electride, count as an atom's unless the density has a maximum there.", "The remaining notes are on the crystal's structure and ground state.", "r²SCAN puts the magnetic metals Cr, Fe and Co too low in energy beside many of their compounds, so one that has been made can seem unstable, most of all where that element is among its competing phases.", "r²SCAN can give a metal moments that are too large, or that the real one lacks, and can choose the wrong order."], "structure": {"cell": {"a": 2.95, "c": 17.325}, "sites": [["Cr", "2a", 0, 0, 0], ["Cr", "4f", "1/3", "2/3", 0.1262], ["Al", "2b", 0, 0, 0.25], ["C", "4f", "1/3", "2/3", 0.5693]], "relaxed_in": "r²SCAN", "starting_structure": "a calculated one from the Open Quantum Materials Database"}, "values": {"mean_charges_e": {"Cr": 0.99, "Al": 0.06, "C": -1.51}, "charges_of_unlike_sites_e": {"Cr1": 1.37, "Cr2": 0.79}, "mean_basin_volumes_Å3": {"Cr": 9.8, "Al": 16.0, "C": 10.0}}, "ground_state": {"method": "r²SCAN", "program": "our DFT code", "energy_above_hull_meV_per_atom": 36, "magnetic_order": "ferrimagnetic"}, "run_times": {"this_property": ["Our DFT code, r²SCAN single point with Bader charges (12 atoms, 867 k-points, spin-polarised): 18 s on 16 vCPUs (AMD EPYC)."]}}